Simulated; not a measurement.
{"formula": "C18H22N2O4", "space_group": "P-1", "property": "effective masses", "method": {"name": "r²SCAN+rVV10 without spin–orbit coupling or phonons, as the bare bands' conductivity masses, averaged over each edge's carriers at 300 K", "program": "The DFT code and BoltzTraP2 26.3.1"}, "notes": ["A carrier's mass is the harmonic mean over directions.", "The distance to the next band is the least at one k-point, among the states within 0.1 eV of the edge.", "A density-of-states mass gives the effective density of states at 300 K, and can lie under the conductivity mass where a band isn't parabolic.", "Values are capped at 50 mₑ. A heavier mass is only rough, and the interpolation's noise can make it far too light.", "Coordinates of k are in the reciprocal axes of the conventional cell.", "The remaining notes are on the crystal's structure and ground state.", "In a crystal of molecules, the gap in r²SCAN+rVV10 was typically 35 to 45% narrower than by G₀W₀ in our tests."], "caution": "Some of these results are doubtful; see the notes after them.", "structure": {"cell": {"a": 7.146, "b": 6.985, "c": 8.514, "alpha": 92.52, "beta": 92.26, "gamma": 114.43}, "sites": [["C", "2i", 0.0163, 0.2688, 0.0049], ["C", "2i", 0.0655, 0.5733, 0.4408], ["C", "2i", 0.0893, 0.1249, 0.281], ["C", "2i", 0.1409, 0.8641, 0.9102], ["C", "2i", 0.2214, 0.3339, 0.0615], ["C", "2i", 0.2558, 0.2579, 0.2031], ["C", "2i", 0.2932, 0.6518, 0.4868], ["C", "2i", 0.3915, 0.4765, 0.9676], ["C", "2i", 0.4341, 0.779, 0.3668], ["H", "2i", 0.0227, 0.6831, 0.1065], ["H", "2i", 0.0243, 0.7072, 0.4311], ["H", "2i", 0.032, 0.4914, 0.3235], ["H", "2i", 0.1149, 0.0641, 0.3907], ["H", "2i", 0.301, 0.9197, 0.9527], ["H", "2i", 0.2723, 0.0762, 0.675], ["H", "2i", 0.3327, 0.5192, 0.5095], ["H", "2i", 0.3333, 0.7504, 0.5976], ["H", "2i", 0.3658, 0.4049, 0.847], ["H", "2i", 0.3731, 0.6241, 0.9597], ["H", "2i", 0.4093, 0.2972, 0.254], ["O", "2i", 0.3702, 0.1718, 0.5923], ["O", "2i", 0.3763, 0.831, 0.2455], ["N", "2i", 0.1054, 0.9345, 0.7732]], "relaxed_in": "r²SCAN+rVV10", "starting_structure": "a measured one from the Crystallography Open Database"}, "values": {"electron_mass_mₑ": 3.2, "electron_masses_by_direction_mₑ": {"along [110]": 1.8, "at 3° from [1−10]": 2.7, "normal to the ab plane": "over 50"}, "electron_density_of_states_mass_mₑ": 4.4, "effective_density_of_conduction_states_at_300_K_per_cm3": 2.3e+20, "conduction_bottom_at": "Γ", "distance_to_the_next_conduction_band_eV": 0.31, "hole_mass_mₑ": 23, "hole_masses_by_direction_mₑ": {"at 17° from the normal to the bc plane": 14, "at 16° from [11−1]": 21, "at 22° from [011]": "over 50"}, "hole_density_of_states_mass_mₑ": 14, "effective_density_of_valence_states_at_300_K_per_cm3": 1.3e+21, "valence_top_at": "zone-boundary point k = (0, 0.5, −0.5)", "distance_to_the_next_valence_band_eV": 0.01}, "ground_state": {"method": "r²SCAN+rVV10", "program": "dft", "energy_above_hull_meV_per_atom": 138, "magnetic_order": "none"}, "notes_on_the_results": {"notes": ["Electrons, whose edge lies at Γ: 1.83 mₑ along [110], 2.70 at 3° from [1−10] and 150 normal to the ab plane, with a harmonic mean of 3.25. Their density-of-states mass, with all bands and valleys, is 4.39 mₑ. At the edge's own wavevector, the next band lies 0.48 eV higher. Among the states within 0.1 eV of the edge, that vertical distance falls to about 0.31 eV.", "Holes, whose edge lies at the zone-boundary point k = (0, 0.5, −0.5): 13.6 mₑ at 17° from the normal to the bc plane, 21.4 at 16° from [11−1] and 130 at 22° from [011], with a harmonic mean of 23.5. Their density-of-states mass, with all bands and valleys, is 14.0 mₑ. At the edge's own wavevector, the next band lies 0.11 eV lower. Among the states within 0.1 eV of the edge, that vertical distance falls to about 0.01 eV.", "HSE06 puts the valence top at zone-boundary point k = (0.5, −0.5, 0), so the holes' masses may differ from these.", "The remaining notes are on the crystal's structure and ground state.", "Its volume ends 8% smaller than in the measured structure from which it began. The calculation leaves out thermal and zero-point expansion."], "on_the_method": {"known_error": "We have no test on crystals of molecules or on bands as narrow as its electrons' and holes', whose masses depend strongly on the functional, and whose real carriers often hop as small polarons."}}, "run_times": {"this_property": ["r²SCAN+rVV10 single point with band energies, 4 runs (46 atoms, 32 k-points): from 15 s (bands at 74 k-points) to 30 s (bands at 320 k-points) on 16 vCPUs (AMD EPYC), summing to 91 s.", "BoltzTraP2, band interpolation and Boltzmann transport (46 atoms, 7 bands, 342 irreducible k-points): 4 s on 4 vCPUs (AMD EPYC).", "Together these used 25 vCPU-minutes."]}}